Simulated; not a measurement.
{"formula": "CrRh3Ir12", "space_group": "P4/mmm", "property": "relaxed structure and formation energy", "method": {"name": "r²SCAN", "program": "dft", "known_error": "On magnetic metals in our tests, it missed measured formation enthalpies by 0.08 eV per atom and volumes by 2% on average. Its competing phases and elements may have used any of our builds. Put on one zero, their energies agreed within 0.13 meV per atom in nine of ten, but about one magnetic run in fifty ended in another state."}, "notes": ["A learned potential took the relaxation's first steps, and DFT finished it. No distortion of lower symmetry was looked for, except any that an order of spins or orbitals brings, so the crystal may be unstable against one.", "The values with spin–orbit coupling rest on a further run, with no atom moved and the spins started along c. All the others leave it out.", "The hull is built from a list of measured and predicted phases of these elements, in the same method. Most of those were relaxed by a learned potential and then loosely by DFT, which in a few left the potential's cell as it was.", "In our tests the cohesive energies of 22 transition metals missed by 0.4 eV per atom on average, and a compound carries its elements' errors in proportion.", "The states at the Fermi level are averaged over about 0.1 eV.", "A label such as Rh1 counts that element's sites, in the structure's order.", "The formation energy is relative to antiferromagnetic bcc Cr, fcc Rh and fcc Ir.", "Our list of phases has no other structure of this formula, so none was compared.", "r²SCAN puts the magnetic metals Cr, Fe and Co too low in energy beside many of their compounds, so one that has been made can seem unstable, most of all where that element is among its competing phases. In our tests, the formation energies of CoSb, Co₂P, Zr₂Co, HfCo₂, FeGe, FeSi and Cr₃Si lay about 0.1 to 0.2 eV per atom above measured ones, but those of Pt's alloys with Cr or Fe (CrPt₃, FePt, FePt₃ and Fe₃Pt) lay about as far below.", "r²SCAN can give a metal moments that are too large, or that the real one lacks, and can choose the wrong order."], "values": {"formation_energy_eV_per_atom": -0.068, "energy_above_hull_meV_per_atom": 16, "cohesive_energy_eV_per_atom": 6.65, "band_gap_eV": 0.0, "states_at_fermi_level_per_eV_per_atom": 0.87, "unenhanced_sommerfeld_coefficient_mJ_per_K2_per_mol_of_atoms": 2.06, "density_g_per_cm3": 19.77, "volume_Å3_per_atom": 14.0, "magnetic_order": "antiferromagnetic", "kind_of_order_is_decided_in_this_method": true, "net_moment_μB_per_formula_unit": 0.0, "formation_energy_with_spin_orbit_eV_per_atom": -0.075, "band_gap_with_spin_orbit_eV": 0.0, "states_at_fermi_level_with_spin_orbit_per_eV_per_atom": 0.87, "dimensions_of_bonding": 3, "is_polar": false, "nearest_neighbours_Å": {"Cr–Ir": 2.68, "Ir–Ir": 2.68, "Rh–Ir": 2.68}, "neighbours": {"Cr": "12 Ir (8 at 2.68 and 4 at 2.71 Å) [cuboctahedron]", "Rh1 and Rh2": "12 Ir at 2.68 to 2.75 Å [cuboctahedron]", "Ir1": "8 Ir at 2.68 Å and 4 Cr at 2.71 Å [cuboctahedron]", "Ir2, Ir3 and Ir5": "4 Rh at 2.68 to 2.71 Å and 8 Ir at 2.71 to 2.72 Å [cuboctahedron]", "Ir4": "2 Cr at 2.68 Å, 8 Ir (2 at 2.68 and 6 at 2.71 Å) and 2 Rh at 2.75 Å [cuboctahedron]"}, "shortest_distances_of_other_pairs_Å": {"Rh–Rh": 3.8, "Cr–Cr": 3.83, "Cr–Rh": 3.85}, "lowest_mixture_of_other_formulas": [{"formula": "CrIr7", "space_group": "Fm-3m", "share_of_atoms": 0.5, "formation_energy_eV_per_atom": -0.14, "structure_is_from": "Alexandria"}, {"formula": "RhIr2", "space_group": "Immm", "share_of_atoms": 0.312, "formation_energy_eV_per_atom": -0.027, "structure_is_from": "Alexandria"}, {"formula": "Rh4Ir5", "space_group": "I4/mmm", "share_of_atoms": 0.188, "formation_energy_eV_per_atom": -0.028, "structure_is_from": "OQMD"}], "energy_above_that_mixture_meV_per_atom": 16}, "structure": {"cell": {"a": 3.826, "c": 15.307}, "sites": [["Cr", "1a", 0, 0, 0], ["Rh", "1b", 0, 0, 0.5], ["Rh", "2g", 0, 0, 0.2515], ["Ir", "1c", 0.5, 0.5, 0], ["Ir", "1d", 0.5, 0.5, 0.5], ["Ir", "2h", 0.5, 0.5, 0.2484], ["Ir", "4i", 0, 0.5, 0.1228], ["Ir", "4i", 0, 0.5, 0.3745]], "relaxed_in": "r²SCAN", "before_relaxation": {"source": "a calculated one from the Alexandria database", "space_group": "P4/mmm", "cell": {"a": 3.852, "c": 15.427}, "sites": [["Cr", "1a", 0, 0, 0], ["Rh", "1b", 0, 0, 0.5], ["Rh", "2g", 0, 0, 0.2507], ["Ir", "1c", 0.5, 0.5, 0], ["Ir", "1d", 0.5, 0.5, 0.5], ["Ir", "2h", 0.5, 0.5, 0.2481], ["Ir", "4i", 0, 0.5, 0.1214], ["Ir", "4i", 0, 0.5, 0.3741]]}}, "run_times": {"relaxation_and_ground_state": ["The learned potential PET-OMat, first guess at the structure, which DFT may not use (16 atoms): 12 s on 4 vCPUs (AMD EPYC).", "r²SCAN single point, 4 runs (16 atoms): from 15 s (243 k-points, light settings) to 35 s (200 k-points, spin-polarised, light settings) on 4 vCPUs (Intel Xeon), summing to 1.8 min.", "r²SCAN single point, 11 runs (spin-polarised): from 10 s (16 atoms, 243 k-points, light settings) to 2.9 min (32 atoms, 576 k-points) on 16 vCPUs, summing to 10 min.", "r²SCAN relaxation (16 atoms, 196 k-points, spin-polarised, 5 steps): 36 s on 16 vCPUs (Intel Xeon).", "r²SCAN single point with band energies (32 atoms, 576 k-points, bands at 77 k-points, spin-polarised): 4.3 min on 16 vCPUs (Intel Xeon).", "r²SCAN single point with density of states (32 atoms, 64 k-points, 512-point k-mesh for the density of states, spin-polarised): 89 s on 16 vCPUs (Intel Xeon).", "r²SCAN+SOC single point with density of states (32 atoms, 64 k-points, 512-point k-mesh for the density of states): 3.9 min on 16 vCPUs (AMD EPYC).", "Together these used 5.6 vCPU-hours."]}}